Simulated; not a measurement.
{"formula": "Ra2MnNpO6", "space_group": "Fm-3m", "property": "band gap", "method": {"name": "HSE06, without phonons or spin–orbit coupling", "program": "dft", "known_error": "We have no test on such magnets, and in our tests on four magnetic dioxides of actinides HSE06 missed the measured gap by 0.3 eV on average."}, "notes": ["The least direct gap is taken within one spin.", "Excitations within a partly filled d shell can absorb light far below this gap.", "Spin–orbit coupling, which is left out, splits a partly filled f shell, and may change this gap markedly.", "The remaining notes are on the crystal's structure and ground state.", "Nearly all the compounds of Ra from which the hull is built are copies of like elements' compounds, so a missing competing phase is likelier than usual.", "A partly filled 5f shell has several states in r²SCAN, and a calculation can end in one that is up to 0.1 eV per atom above the lowest, with another gap and another ranking of the magnetic orders.", "The ground state's moments on neptunium are the spins alone, without the orbital moments that spin–orbit coupling brings. The real moments on neptunium, and their order, may be quite different, or they may vanish.", "r²SCAN puts the filled 5f levels of neptunium too high and the empty ones too low, so the real gap may be much wider than r²SCAN's, as it was by 1.5 to 2 eV in our tests of three dioxides.", "r²SCAN+U can choose the wrong magnetic order, or give one to a crystal that really has none."], "structure": {"cell": {"a": 8.531}, "sites": [["Ra", "8c", 0.25, 0.25, 0.25], ["Mn", "4a", 0, 0, 0], ["Np", "4b", 0.5, 0.5, 0.5], ["O", "24e", 0.2556, 0, 0]], "relaxed_in": "r²SCAN+U (U = 1.7 eV on Mn)", "starting_structure": "a guess, made by putting other elements into another crystal's structure, with its cell estimated from like compounds, by learned potentials and a fit to DFT's volumes"}, "values": {"band_gap_eV": 2.63, "gap_type": "indirect", "valence_top_at": "X", "conduction_bottom_at": "L", "least_direct_gap_eV": 2.67, "least_direct_gap_at": "L", "band_gap_with_spin_orbit_eV": null, "sizes_of_the_largest_moments_within_atomic_spheres_μB": {"Mn": 4.19, "Np": 1.29}}, "ground_state": {"method": "r²SCAN+U", "program": "dft", "energy_above_hull_meV_per_atom": 0, "band_gap_eV": 1.86, "band_gap_with_spin_orbit_eV": 1.61, "magnetic_order": "ferromagnetic"}, "notes_on_the_results": {"notes": ["Both edges belong to the majority spin.", "HSE06 with spin–orbit coupling isn't set up here for magnets. The change that the coupling makes in r²SCAN+U would leave a gap of 2.38 eV, but what it does to this partly filled shell there needn't hold in HSE06."]}, "run_times": {"this_property": ["HSE06 single point with band energies, 2 runs (10 atoms, 4×4×4 k-mesh, bands at 2 k-points, spin-polarised): 3.4 to 4.8 min each on 16 vCPUs (Intel Xeon).", "PBEsol+U single point, 2 runs (10 atoms, 16 k-points, spin-polarised): 9 s each on 4 vCPUs (Intel Xeon).", "PBEsol+U search for the lowest filling of the orbitals (10 atoms, 16 k-points, spin-polarised, light settings): 85 s on 4 vCPUs (Intel Xeon).", "Together these used 2.3 vCPU-hours."]}}